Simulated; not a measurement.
{"formula": "Tl2BaCeF8", "space_group": "Pmmm", "property": "Bader charges", "method": {"name": "r²SCAN, with Bader's analysis of the density", "program": "our DFT code", "known_error": "In our tests on over 100 crystals, our DFT code's and VASP's mean charges of an element differed by 0.01 e in the median, and by about 0.3 e at most, in perchlorates, where our DFT code's match a calculation with all the electrons."}, "notes": ["Sites are numbered by element in the order of the structure's list, and are given only where an element's atoms differ by 0.05 e or more.", "A Bader charge is not an oxidation state: in a salt it's usually smaller, and in an alloy it also counts how the atoms share the space.", "Our own script averages the atoms' charges, and gives any maximum of the density on a bond between two like atoms of a non-metal or metalloid to those atoms.", "The values leave out spin–orbit coupling.", "The remaining notes are on the crystal's structure and ground state.", "Without spin–orbit coupling, the gap in r²SCAN of a halide of Tl or Pb is typically about 10% too narrow."], "values": {"mean_charges_e": {"Tl": 0.9, "Ba": 1.73, "Ce": 2.65, "F": -0.77}, "charges_of_unlike_sites_e": {"F1": -0.84, "F2": -0.75, "F3": -0.75}, "mean_basin_volumes_Å3": {"Tl": 29.3, "Ba": 24.4, "Ce": 15.2, "F": 15.4}}, "structure": {"cell": {"a": 4.08, "b": 6.609, "c": 8.391}, "sites": [["Tl", "2q", 0, 0, 0.2472], ["Ba", "1f", 0.5, 0.5, 0], ["Ce", "1h", 0.5, 0.5, 0.5], ["F", "2m", 0, 0.2543, 0], ["F", "2n", 0, 0.3155, 0.5], ["F", "4v", 0.5, 0.2998, 0.2886]], "relaxed_in": "r²SCAN", "starting_structure": "a calculated one from the Alexandria database"}, "ground_state": {"method": "r²SCAN", "program": "our DFT code", "energy_above_hull_meV_per_atom": 25, "magnetic_order": "none"}, "notes_on_the_results": {"notes": ["The basins leave out 2% of the cell, where the density is under 0.001 electrons per bohr³."]}, "run_times": {"this_property": ["Our DFT code, r²SCAN single point with Bader charges (12 atoms, 168 k-points): 58 s on 4 vCPUs (Intel Xeon)."]}}